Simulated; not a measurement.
{"formula": "ZnSc2Se4", "space_group": "Fd-3m", "property": "effective masses", "method": {"name": "r²SCAN without spin–orbit coupling or phonons, as the bare bands' conductivity masses, averaged over each edge's carriers at 300 K", "program": "The DFT code and BoltzTraP2 26.3.1", "known_error": "In our tests against HSE06 with spin–orbit coupling, r²SCAN's mean masses were 8% off for the electrons of 12 semiconductors and 13% off for the holes of nine, which were mostly too light."}, "notes": ["The distance to the next band is the least at one k-point, among the states within 0.1 eV of the edge.", "Spin–orbit coupling splits a degenerate valence top, and in our tests on nine cubic crystals made the holes' density-of-states mass 1.8 times lighter."], "structure": {"origin_choice": 2, "cell": {"a": 10.999}, "sites": [["Zn", "8a", 0.125, 0.125, 0.125], ["Sc", "16d", 0.5, 0.5, 0.5], ["Se", "32e", 0.2545, 0.2545, 0.2545]], "relaxed_in": "r²SCAN", "starting_structure": "a calculated one from the Materials Project"}, "values": {"electron_mass_mₑ": 0.26, "electron_density_of_states_mass_mₑ": 0.24, "effective_density_of_conduction_states_at_300_K_per_cm3": 3e+18, "conduction_bottom_at": "Γ", "distance_to_the_next_conduction_band_eV": 0.94, "hole_mass_mₑ": 0.64, "hole_density_of_states_mass_mₑ": 1.5, "effective_density_of_valence_states_at_300_K_per_cm3": 4.4e+19, "valence_top_at": "Γ", "distance_to_the_next_valence_band_eV": 0.0}, "ground_state": {"method": "r²SCAN", "program": "dft", "energy_above_hull_meV_per_atom": 14, "magnetic_order": "none"}, "notes_on_the_results": {"notes": ["Three bands meet at the valence top.", "The remaining notes are on the crystal's structure and ground state.", "At its size, the gap in r²SCAN is typically 20 to 40% too narrow, by our tests, and can be under half the real one."]}, "run_times": {"this_property": ["r²SCAN single point with band energies (14 atoms, 4×4×4 k-mesh, bands at 16 k-points): 13 s on 4 vCPUs (AMD EPYC).", "r²SCAN single point with band energies, 5 runs (14 atoms, 4×4×4 k-mesh): from 8 s (bands at 56 k-points) to 26 s (bands at 320 k-points) on 16 vCPUs (AMD EPYC), summing to 75 s.", "BoltzTraP2, band interpolation and Boltzmann transport (14 atoms, 4 bands, 172 irreducible k-points): 6 s on 4 vCPUs (Intel Xeon).", "Together these used 21 vCPU-minutes."]}}